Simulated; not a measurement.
{"formula": "TaW3B4", "space_group": "Pmm2", "property": "optical response and colour of a metal", "method": {"name": "r²SCAN", "program": "dft", "known_error": "In our tests on 21 metals, its reflectance near 633 nm missed the measured one by 4 percentage points in the median, but by 19 to 28 in copper, TiN and AuAl₂, and in an earlier test by 38 in VN."}, "notes": ["The spectrum is that of independent particles, without local fields or spin–orbit coupling. The free electrons' damping isn't calculated, but taken as 0.1 eV. The transitions between bands are smeared by 0.1 eV, and their lifetimes, which would smooth peaks and dips, are left out.", "A reflectance is a flat surface's at normal incidence, and the colour is that of its mirror reflection in daylight. They and ε are means over polarisations. The film is free-standing and has that mean ε, and the sunlight is AM1.5G. The sphere is far smaller than the wavelength, and a value for a range is a mean over photon energy.", "The lowest plasmon is taken as the first energy at which ε₁ rises through zero with an ε₂ under 2, or under 5 if that zero is sharp."], "values": {"unscreened_plasma_energy_of_free_electrons_eV": 6.37, "least_unscreened_plasma_energy_over_polarisations_eV": 5.91, "polarisation_of_plasmon_and_onset": "along a", "lowest_plasmon_eV": null, "interband_onset_eV": null, "reflectance_percent": {"450 nm": 52, "550 nm": 53, "633 nm": 59, "650 nm": 62}, "permittivity_at_633_nm": {"ε1": -6.3, "ε2": 16}, "interband_ε2": {"0.5 eV": 68, "0.75 eV": 55, "1 eV": 44, "1.25 eV": 32, "1.5 eV": 26, "2 eV": 15, "3 eV": 13, "5 eV": 13}, "plasmonic_quality_−ε1/ε2_at_633_nm": 0.4, "colour_CIELAB": {"L*": 78, "a*": 3, "b*": 2, "C*": 3}, "sunlight_absorbed_by_an_opaque_piece_percent": 35, "daylight_through_a_10_nm_film_percent": 26, "width_of_hyperbolic_range_eV": 0.0, "absorption_of_a_small_sphere_in_water_um2_per_um3": {"400 to 700 nm": 16, "700 to 1350 nm": 3.9}, "mean_interband_ε2_from_800_to_2500_nm": 44}, "structure": {"cell": {"a": 3.097, "b": 3.194, "c": 8.529}, "sites": [["Ta", "1a", 0, 0, 0], ["W", "1b", 0, 0.5, 0.5003], ["W", "1c", 0.5, 0, 0.2927], ["W", "1d", 0.5, 0.5, 0.7864], ["B", "1a", 0, 0, 0.705], ["B", "1b", 0, 0.5, 0.2077], ["B", "1c", 0.5, 0, 0.5823], ["B", "1d", 0.5, 0.5, 0.0894]], "relaxed_in": "r²SCAN", "starting_structure": "a calculated one from the Materials Project"}, "ground_state": {"method": "r²SCAN", "program": "dft", "energy_above_hull_meV_per_atom": 11, "magnetic_order": "none"}, "notes_on_the_results": {"notes": ["The free electrons' plasma energy is 6.37 eV (7.0 along a, 5.9 along b and 6.2 along c). The plasmon is given for light polarised along a, where the crystal conducts best. That polarisation's ε₁ first rises through zero at 3.44 eV, but with an ε₂ of 9.1 that is too damped to count as a plasmon. That polarisation has no plasmon up to 24 eV.", "Up to 8 eV, the mean ε₂ of the transitions between bands has a local peak of 14 at 5.3 eV. For light polarised along a, the ε₂ of the transitions between bands is already over 1 at 0.3 eV, the lowest energy that is looked at, so no onset is given.", "At 633 nm, by axis, ε is −10 + 16i along a, −2.0 + 16i along b and −6.5 + 16i along c. Depending on the polarisation, it reflects 66% along a, 53% along b and 59% along c, a contrast of 13 points.", "The absorption of a small sphere of it in water has no strong, clear peak between 0.5 and 5 eV, but rises to 32 μm² per μm³ by 5 eV. The sphere's plasmon needs ε₁ near −3.5 and a small ε₂.", "From 5.39 eV to 7.16 eV, ε₁ is negative for one polarisation and positive for another, and that is the widest of several such stretches. But to count as hyperbolic it has to be larger in size than ε₂ in both, and no such range is 0.05 eV wide. Within that stretch it comes nearest at 5.98 eV, where ε is 1.3 + 13i along a, −1.3 + 13i along b and 0.27 + 13i along c."]}, "run_times": {"this_property": ["r²SCAN single point with independent-particle optics (8 atoms, 704 k-points, 352-point k-mesh for the optics, 85 bands, k·p interpolation between the k-points): 1.7 min on 4 vCPUs (AMD EPYC)."]}}